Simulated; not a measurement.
{"formula": "CaTiTaIr2", "space_group": "I-4m2", "property": "relaxed structure and formation energy", "method": {"name": "r²SCAN", "program": "dft", "known_error": "On alloys and other crystals with few anions or none in our tests, it missed measured formation enthalpies by 0.05 eV per atom and volumes by 1.5% on average. Its competing phases and elements may have used one too. Put on one zero, their energies agreed within 0.13 meV per atom in nine of ten, but about one magnetic run in fifty ended in another state."}, "notes": ["A learned potential took the relaxation's first steps, and DFT finished it. No distortion of lower symmetry was looked for, except any that an order of spins or orbitals brings, so the crystal may be unstable against one.", "The values with spin–orbit coupling rest on a further run, with no atom moved. All the others leave it out.", "The hull is built from a list of measured and predicted phases of these elements, in the same method. Most of those were relaxed by a learned potential and then loosely by DFT, which in a few left the potential's cell as it was.", "In our tests the cohesive energies of 22 transition metals missed by 0.4 eV per atom on average, and a compound carries its elements' errors in proportion.", "The states at the Fermi level are averaged over about 0.1 eV.", "Our list of phases has no other structure of this formula, so none was compared."], "structure": {"cell": {"a": 4.343, "c": 10.599}, "sites": [["Ca", "2a", 0, 0, 0], ["Ti", "2c", 0, 0.5, 0.25], ["Ta", "2d", 0, 0.5, 0.75], ["Ir", "4e", 0, 0, 0.3782]], "relaxed_in": "r²SCAN", "before_relaxation": {"source": "a calculated one from the Open Quantum Materials Database", "space_group": "I-4m2", "cell": {"a": 4.359, "c": 10.674}, "sites": [["Ca", "2a", 0, 0, 0], ["Ti", "2c", 0, 0.5, 0.25], ["Ta", "2d", 0, 0.5, 0.75], ["Ir", "4e", 0, 0, 0.3781]]}}, "values": {"formation_energy_eV_per_atom": -0.708, "energy_above_hull_meV_per_atom": 0, "cohesive_energy_eV_per_atom": 6.5, "band_gap_eV": 0.0, "states_at_fermi_level_per_eV_per_atom": 0.61, "unenhanced_sommerfeld_coefficient_mJ_per_K2_per_mol_of_atoms": 1.44, "density_g_per_cm3": 10.85, "volume_Å3_per_atom": 20.0, "magnetic_order": "none", "formation_energy_with_spin_orbit_eV_per_atom": -0.714, "band_gap_with_spin_orbit_eV": 0.0, "states_at_fermi_level_with_spin_orbit_per_eV_per_atom": 0.61, "dimensions_of_bonding": 3, "is_polar": false, "nearest_neighbours_Å": {"Ta–Ir": 2.56, "Ti–Ir": 2.56, "Ca–Ir": 3.33}, "neighbours": {"Ca": "8 Ir at 3.33 Å, 4 Ti at 3.43 Å and 4 Ta at 3.43 Å", "Ti": "4 Ir at 2.56 Å, 4 Ta at 3.07 Å and 4 Ca at 3.43 Å [distorted cuboctahedron]", "Ta": "4 Ir at 2.56 Å, 4 Ti at 3.07 Å and 4 Ca at 3.43 Å [distorted cuboctahedron]", "Ir": "2 Ti at 2.56 Å, 2 Ta at 2.56 Å, 1 Ir at 2.58 Å and 4 Ca at 3.33 Å"}, "lowest_mixture_of_other_formulas": [{"formula": "CaTa2Ir2", "space_group": "I4/mmm", "share_of_atoms": 0.5, "formation_energy_eV_per_atom": -0.604, "structure_is_from": "OQMD"}, {"formula": "CaTi2Ir2", "space_group": "I4/mmm", "share_of_atoms": 0.5, "formation_energy_eV_per_atom": -0.793, "structure_is_from": "OQMD"}], "energy_above_that_mixture_meV_per_atom": -10}, "notes_on_the_results": {"notes": ["The formation energy is relative to fcc Ca, ω-Ti (lower in r²SCAN than its usual form), bcc Ta and fcc Ir.", "No lower state came from starting with parallel or opposed spins."]}, "run_times": {"relaxation_and_ground_state": ["The learned potential PET-MAD, first guess at the structure, which DFT may not use (5 atoms): 17 s on 4 vCPUs (AMD EPYC).", "r²SCAN single point, 11 runs: from 9 s (5 atoms, 432 k-points, light settings) to 40 s (10 atoms, 216 k-points, spin-polarised, light settings) on 4 vCPUs (AMD EPYC), summing to 3.0 min.", "r²SCAN single point (10 atoms, 256 k-points, spin-polarised, light settings): 19 s on 16 vCPUs (AMD EPYC).", "r²SCAN relaxation (5 atoms, 400 k-points, 5 steps): 18 s on 4 vCPUs (AMD EPYC).", "r²SCAN single point with band energies (5 atoms, 512 k-points, bands at 199 k-points): 23 s on 4 vCPUs (AMD EPYC).", "r²SCAN single point with density of states (5 atoms, 243 k-points, 1,944-point k-mesh for the density of states): 19 s on 4 vCPUs (AMD EPYC).", "r²SCAN+SOC single point with density of states (5 atoms, 243 k-points, 1,944-point k-mesh for the density of states): 22 s on 16 vCPUs (AMD EPYC).", "Together these used 28 vCPU-minutes."]}}